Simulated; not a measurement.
{"formula": "CoAl4B2O10", "space_group": "P2_1/c", "property": "relaxed structure and formation energy", "method": {"name": "r²SCAN+U (U = 2.3 eV on Co)", "program": "dft", "known_error": "On oxides and halides with a U in our tests, it missed measured formation enthalpies by 0.03 eV per atom and volumes by 1% on average. Its competing phases and elements may have used any of our builds. Put on one zero, their energies agreed within 0.13 meV per atom in nine of ten, but about one magnetic run in fifty ended in another state."}, "notes": ["A learned potential took the relaxation's first steps, and DFT finished it. No distortion of lower symmetry was looked for, except any that an order of spins or orbitals brings, so the crystal may be unstable against one.", "The hull is built from a list of measured and predicted phases of these elements, in the same method. Most of those were relaxed by a learned potential and then loosely by DFT, which in a few left the potential's cell as it was.", "The energies of the metals with a U, and of O₂, F₂ and Cl₂, each have a shift that is fitted to measured formation enthalpies.", "A label such as Al1 counts that element's sites, in the structure's order.", "The measured crystal that matches it was made under high pressure, and may be only metastable at normal pressure.", "Our list of phases has no other structure of this formula, so none was compared.", "In our tests on oxides, the gap in r²SCAN with a U missed measured ones by 0.5 eV on average, and was about as often too wide as too narrow.", "r²SCAN+U can choose the wrong magnetic order, or give one to a crystal that really has none."], "caution": "Some of these results are doubtful; see the notes after them.", "structure": {"cell": {"a": 7.196, "b": 4.361, "c": 9.524, "beta": 108.32}, "sites": [["Co", "2a", 0, 0, 0], ["Al", "4e", 0.2036, 0.0206, 0.3319], ["Al", "4e", 0.425, 0.0048, 0.1087], ["B", "4e", 0.2093, 0.5706, 0.1492], ["O", "4e", 0.0412, 0.7078, 0.1852], ["O", "4e", 0.2127, 0.6985, 0.0046], ["O", "4e", 0.2192, 0.241, 0.156], ["O", "4e", 0.3799, 0.7424, 0.2575], ["O", "4e", 0.3869, 0.215, 0.9386]], "relaxed_in": "r²SCAN+U (U = 2.3 eV on Co)", "before_relaxation": {"source": "a measured one from the Crystallography Open Database", "space_group": "P2_1/c", "cell": {"a": 7.221, "b": 4.371, "c": 9.534, "beta": 108.45}, "sites": [["Co", "2a", 0, 0, 0], ["Al", "4e", 0.2016, 0.0195, 0.3308], ["Al", "4e", 0.4242, 0.0054, 0.1092], ["B", "4e", 0.2091, 0.5711, 0.149], ["O", "4e", 0.041, 0.7087, 0.1839], ["O", "4e", 0.2129, 0.7025, 0.0036], ["O", "4e", 0.2184, 0.2411, 0.155], ["O", "4e", 0.3812, 0.7414, 0.2578], ["O", "4e", 0.3876, 0.2188, 0.939]]}}, "values": {"formation_energy_eV_per_atom": -2.951, "energy_above_hull_meV_per_atom": 14, "band_gap_eV": 3.52, "gap_is_direct": false, "least_direct_gap_eV": 3.83, "density_g_per_cm3": 4.08, "volume_Å3_per_atom": 8.35, "magnetic_order": "ferromagnetic", "kind_of_order_is_decided_in_this_method": false, "net_moment_μB_per_formula_unit": 3.0, "dimensions_of_bonding": 3, "is_polar": false, "nearest_neighbours_Å": {"B–O": 1.44, "Al–O": 1.81, "Co–O": 2.01}, "neighbours": {"Co": "6 O (2 at 2.01, 2 at 2.08 and 2 at 2.12 Å) [CoO₆ octahedron, angles 71 to 109°]", "Al1": "6 O at 1.81 to 2.04 Å [AlO₆ octahedron, uneven bonds, angles 69 to 105°]", "Al2": "6 O at 1.81 to 2.04 Å [AlO₆ octahedron, uneven bonds, angles 72 to 101°]", "B": "4 O at 1.44 to 1.53 Å", "O1, O2 and O3": "1 B at 1.44 to 1.49 Å, 2 Al at 1.89 to 2.04 Å and 1 Co at 2.01 to 2.12 Å", "O4": "1 B at 1.53 Å and 3 Al (1 at 1.88, 1 at 1.93 and 1 at 2.04 Å)", "O5": "3 Al (2 at 1.81 and 1 at 1.83 Å)"}, "shortest_distances_of_other_pairs_Å": {"Al–Al": 2.62, "Co–Al": 2.9}, "lowest_mixture_of_other_formulas": [{"formula": "Al8O5(BO4)(BO3)3", "space_group": "C2/m", "share_of_atoms": 0.618, "formation_energy_eV_per_atom": -3.176}, {"formula": "CoAl2O4", "space_group": "Fd-3m", "share_of_atoms": 0.247, "formation_energy_eV_per_atom": -2.834, "structure_is_from": "the Materials Project"}, {"formula": "Co4B6O13", "space_group": "I-43m", "share_of_atoms": 0.135, "formation_energy_eV_per_atom": -2.239, "structure_is_from": "the Materials Project"}], "energy_above_that_mixture_meV_per_atom": 14}, "measured": ["Measured at an unlisted temperature: a = 7.221 Å, b = 4.371 Å, c = 9.534 Å and β = 108.45° (Capponi and Marezio, Acta Crystallographica B 31, 2440, 1975; COD 2106663). That crystal was made under high pressure. The relaxed volume is 0.6% smaller. In the measured cell, the relaxed fractional coordinates put every atom within 0.02 Å of its measured place."], "notes_on_the_results": {"notes": ["Another state ties with parallel spins, which are shown by convention.", "The lowest orders that were compared lie within 1 meV per magnetic atom of each other, so in this method the crystal would order only below about 10 K, if at all, unless other pairs of spins couple more strongly.", "Through its 6 O, Co shares edges with 4 Al and 2 B, and corners with 4 Al and 2 B. Through its 6 O, Al1 shares edges with 1 Co, 1 Al and 1 B, and corners with 2 Co, 6 Al (Al–O–Al 120 to 135°) and 3 B. Through its 6 O, Al2 shares edges with 1 Co, 2 Al and 1 B, and corners with 6 Al (Al–O–Al 120 to 135°) and 2 B. Through its 4 O, B shares edges with 1 Co and 2 Al, and corners with 1 Co and 5 Al.", "The formation energy is relative to Co's fitted energy, fcc Al, α-rhombohedral B and O₂'s fitted energy.", "The relaxed crystal is itself among the listed phases, one from the Materials Project, and the Materials Project or the COD lists a sample in its space group.", "The magnetic order is undecided, since the lowest states are too close to rank with confidence.", "The gap depends on the order: in r²SCAN+U and on the same k-points, another state, with opposed spins and no net moment, has a gap that is 0.09 eV wider.", "Occupations of the d shells' natural orbitals, out of 1 for each spin, with U = 2.3 eV on Co: Co, majority 1.00 × 4, 0.99 and minority 0.99 × 2, 0.15, 0.12, 0.03.", "The electrons with a U may settle in several states, and this is the lowest that a search found in this cell.", "The band gap runs from the top of the valence bands at the zone-boundary point k = (0.5, 0.5, −0.5) in the majority spin to the bottom of the conduction bands at the zone-boundary point k = (0.5, 0, 0) in the other. The least direct gap within one spin lies at a point near k = (0.5, 0.26, 0.01). Here k is in the reciprocal axes of the conventional cell."]}, "run_times": {"relaxation_and_ground_state": ["The learned potential PET-OMat, first guess at the structure, which DFT may not use (34 atoms): 9 s on 4 vCPUs (AMD EPYC).", "r²SCAN+U single point, 18 runs (spin-polarised): from 7 s (34 atoms, 36 k-points, light settings) to 55 s (68 atoms, 75 k-points) on 16 vCPUs (AMD EPYC), summing to 5.3 min.", "r²SCAN+U single point, 3 runs (34 atoms, light settings): from 7 s (36 k-points) to 10 s (18 k-points, spin-polarised) on 4 vCPUs (AMD EPYC), summing to 24 s.", "r²SCAN+U search for the lowest filling of the orbitals, 2 runs (34 atoms, 12 k-points, spin-polarised, light settings): 14 to 67 s each on 4 vCPUs (AMD EPYC).", "r²SCAN+U relaxation (34 atoms, 36 k-points, spin-polarised, 6 steps): 16 s on 16 vCPUs (AMD EPYC).", "r²SCAN+U single point with band energies, 3 runs (34 atoms, 150 k-points, spin-polarised): from 27 s (bands at 44 k-points) to 45 s (bands at 86 k-points) on 16 vCPUs (AMD EPYC), summing to 1.7 min.", "Together these used 2.1 vCPU-hours."]}}